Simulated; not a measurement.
{"formula": "TaW7", "space_group": "Im-3m", "property": "vacancy", "of": {"defect": "Ta vacancy", "ends_as": "W on Ta's site beside a vacancy of W", "charge": 0}, "method": {"name": "r²SCAN supercell, relaxed in a fixed cell", "program": "dft", "known_error": "In 25 pure metals the vacancy's energy was 0.3 eV from the measured one on average and up to 1.1 eV off; no alloy or metallic compound was checked, and of magnetic compounds only two oxides, whose O vacancies were 0.3 and 0.9 eV too high."}, "notes": ["It is in a supercell of 64 atoms that repeats every 11.0 Å.", "In the compound the chemical potential of Ta is at most its element's, and wherever it is lower, the vacancy costs less by as much.", "The values leave out spin–orbit coupling."], "caution": "Some of these results are doubtful; see the notes after them.", "structure": {"cell": {"a": 6.361}, "sites": [["Ta", "2a", 0, 0, 0], ["W", "6b", 0, 0.5, 0.5], ["W", "8c", 0.25, 0.25, 0.25]], "relaxed_in": "r²SCAN", "starting_structure": "an ordered model of a disordered alloy, made by putting other elements into a structure from the Materials Project or the Crystallography Open Database and relaxing it with the learned potential PET-OMat"}, "values": {"formation_energy_with_its_atom_put_in_its_element_eV": 4.44, "the_same_with_no_atom_moved_eV": 5.05, "element_as": "bcc Ta (space group Im-3m)", "change_of_net_moment_muB": 0.0}, "ground_state": {"method": "r²SCAN", "program": "dft", "energy_above_hull_meV_per_atom": 2, "magnetic_order": "none"}, "notes_on_the_results": {"notes": ["The energy with no atom moved is rough, since it adds the gain by relaxing as found on the relaxation's coarser k-points.", "Relaxing moves the nearest atoms: 14 W by up to 2.74 Å inwards. One W atom moves into the empty site and leaves its own, so the defect is an antisite beside a vacancy of W. The distances that shorten by 0.4 Å or more, to under 3.6 Å, are 3 W–W from 3.18 to 2.72 Å, 3 W–W from 4.50 to 2.73 Å, 1 W–W from 5.51 to 2.75 Å and 3 W–W from 5.27 to 3.19 Å.", "The final run's finer k-points raised the vacancy's energy by 0.12 eV, which is included. A learned potential (PET-OMat) gave DFT its first guess, and found no other low minimum by pushing the atoms around this vacancy. The potential also relaxed nearby atoms of other elements into the empty site. Only its lowest result was a further starting structure for DFT, with one W moved in from 2.8 Å away. That led to the lowest form. A form with the site still empty could persist behind a barrier, which wasn't calculated. Such a search can miss a still lower form. Also relaxed: the same site from its first guess, 0.39 eV higher (its largest move is W's 0.05 Å)."]}, "run_times": {"this_property": ["The learned potential PET-OMat, relaxations of a supercell with a vacancy (63 atoms, 1 defect position): 40 s on 16 vCPUs (AMD EPYC).", "r²SCAN relaxation in a fixed cell (63 atoms, 3×3×3 k-mesh, 5 steps): 20 s on 16 vCPUs (AMD EPYC).", "r²SCAN relaxation in a fixed cell, 2 runs (3×3×3 k-mesh, 4 steps): 7.1 min (64 atoms) and 7.3 min (63 atoms) on 4 vCPUs (Intel Xeon).", "r²SCAN single point, 5 runs (63 atoms): from 21 s (3×3×3 k-mesh) to 3.6 min (6×6×6 k-mesh) on 16 vCPUs, summing to 6.1 min.", "r²SCAN single point, 4 runs: from 6 s (8 atoms, 6×6×6 k-mesh) to 6.2 min (63 atoms, 3×3×3 k-mesh, spin-polarised) on 4 vCPUs, summing to 9.7 min.", "Together these used 3.5 vCPU-hours.", "Its runs, timed or not, include those on the perfect crystal, but not any shared ones behind its element's energy.", "Besides those, the learned potential PET-OMat, relaxations with an atom of another element moved into the empty site: 6 min on 16 vCPUs (AMD EPYC), for 64 vacancies at once."]}}